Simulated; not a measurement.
{"formula": "Cs2Ni3S4", "space_group": "P6_3/mmc", "property": "point defect", "of": {"defect": "Cl on S's site", "site": ["S", "4e", 0, 0, 0.1548]}, "method": {"name": "r²SCAN+rVV10 supercell at one k-point, searched from several starting structures in PBEsol, corrected for its size, and set against HSE06's band edges", "program": "VASP 6.6.1, with our DFT code for the band edges and the permittivity, and pydefect 0.10.1 for the correction"}, "notes": ["Charges from +1 to −3 were calculated, in a supercell of 54 atoms whose images lie 10.1 Å apart. There, at one mean-value k-point, away from Γ, VASP relaxed 15 defect structures with PBEsol, and then, with r²SCAN+rVV10, the best at each charge that the defect held. A relaxation stops, often at its first step in the second functional, once it is predicted to gain under 4 meV more in the first or 8 meV in the second, and that gain is counted. One that runs out of steps may have up to 50 meV left. The size correction (after Kumagai and Oba) uses a static permittivity of 6.4 to 8.9 by axis. Of two sites it is on the one that is lowest at a charge of +1, by 0.01 eV in PBEsol. Its other charges were started only there, and on another site its levels may differ.", "Cl₂ is taken as no richer than at 1000 K and 1 bar, and all else is at 0 K.", "Only the nearest neighbours are listed, so longer bonds may be left out.", "The remaining notes are on the crystal's structure and ground state.", "The gap in r²SCAN+rVV10 is typically 20 to 30% too narrow, by our tests."], "caution": "Some of these results are doubtful; see the notes after them.", "structure": {"cell": {"a": 5.81, "c": 14.951}, "sites": [["Cs", "4f", "1/3", "2/3", 0.0877], ["Ni", "6h", 0.8337, 0.6674, 0.25], ["S", "4e", 0, 0, 0.1548], ["S", "4f", "1/3", "2/3", 0.6548]], "relaxed_in": "r²SCAN+rVV10", "starting_structure": "a calculated one from the Materials Project"}, "values": {"host_band_gap_eV": 2.38, "stable_charges": [1, 0, -1], "further_charges_may_be_stable": true, "transition_levels": [{"charges": "+1/0", "above_valence_band_eV": 1.05, "below_conduction_band_eV": 1.33}, {"charges": "0/-1", "above_valence_band_eV": 1.59, "below_conduction_band_eV": 0.79}], "formation_energy_with_fermi_level_at_valence_band_top_eV": {"+1": 0.92, "0": 1.98, "-1": 3.56}, "formation_energy_with_fermi_level_in_mid_gap_eV": 1.98, "growth_for_these_energies": {"favours_the_defect": "most", "chemical_potentials_from_elements_at_0_K_eV": {"Cl": -2.53, "S": -0.81}, "in_equilibrium_with": ["solid CsCl from the Materials Project", "solid Ni₃S₂ from the Materials Project"]}, "unpaired_electrons": {"+1": 0, "0": 1, "-1": 0}, "capture_of_a_carrier": {"charge_before": 1, "captures": "electron", "zero_phonon_line_eV": 1.33, "relaxation_energy_eV": 0.37, "mean_phonon_energy_meV": 26, "huang_rhys_factor": 14.6, "classical_barrier_to_nonradiative_capture_eV": 0.61, "emission_peak_if_radiative_eV": 0.95, "emission_width_at_300_K_eV": 0.34}}, "ground_state": {"method": "r²SCAN+rVV10", "program": "our DFT code", "energy_above_hull_meV_per_atom": 0, "magnetic_order": "none"}, "notes_on_the_results": {"notes": ["Aligned by the mean electrostatic potential, HSE06's valence-band top lies 0.76 eV below r²SCAN+rVV10's, and its conduction-band bottom 0.53 eV above r²SCAN+rVV10's, whose gap is 1.09 eV with the supercell's settings. Unless it is said below, a deep level stays put while those edges move, so its depth changes by that edge's shift.", "At a charge of +1, it has 3 Ni at 2.33 Å, where S had 3 Ni at 2.20 Å. At a charge of 0, with one unpaired electron and 79% of the atoms' spin on one Ni, it has 3 Ni at 2.35 to 2.86 Å and 1 Cs at 3.34 Å, where S had 3 Ni at 2.20 Å and 1 Cs at 3.50 Å, and lies 0.5 Å off the site. At a charge of −1, it has 4 S at 3.21 to 3.69 Å, 6 Cs at 3.40 to 3.78 Å and 3 Ni at 3.69 Å, where S had 3 Ni at 2.20 Å, 3 S at 3.35 Å and 3 Cs at 3.50 Å, and lies 1.7 Å off the site. At a charge of −2, with one unpaired electron and 80% of the atoms' spin on three Ni, it has 4 S at 3.20 to 3.72 Å, 6 Cs at 3.41 to 3.76 Å and 3 Ni at 3.69 to 3.73 Å, where S had 3 Ni at 2.20 Å, 3 S at 3.35 Å and 3 Cs at 3.50 Å, and lies 1.6 Å off the site.", "At a charge of +1 the defect can capture an electron from the conduction-band bottom, which frees 1.33 eV. The atoms then move, by 4.8 amu^½ Å in mass-weighted distance, and give 0.37 eV to phonons, so the emission peaks at 0.95 eV. Of that relaxation, 0.04 eV is the correction for the cell's size, mostly for the ions' polarisation beyond it. The motion and its forces are only those within the cell. By the forces that set off that motion, the phonons' mean energy is 26 meV, and so the Huang–Rhys factor is 15. That makes the band 0.23 eV wide at half its height in the cold, and 0.34 eV at 300 K. The two states' parabolas cross 0.61 eV up, which is the classical barrier to capture without light. Any error in HSE06's gap passes into these energies. Stiff modes rule the phonons' mean energy, so the Huang–Rhys factor is a lower bound. In our tests in GaN, this method's emission peaks were 0.15 to 0.9 eV too low.", "At a charge of −2 the last electron lies on the host, is repelled by the defect, and is bound by less than the conduction-band bottom moves from r²SCAN to HSE06, so that charge isn't counted. Whether a charge more negative than −1 is stable isn't known, since that turns on an energy that this method can't give.", "These numbers aren't settled, and are only for information. With the Fermi level at the valence-band top, the formation energy came out at 5.72 eV at a charge of −2. Counted from the valence-band top, the runs put the level (−1/−2) at 2.16 eV.", "Another form of this crystal is 3 meV per atom lower, so this one may be unstable to a distortion that this supercell can't hold."], "on_the_method": {"known_error": "Twenty donors' levels were 0.15 eV from measured ones on average, but the seven deeper than 0.1 eV were 0.4 off and the worst 1.4; formation energies were 0.5 eV off for Schottky and Frenkel pairs, nearly all in halides, and a like calculation of neutral oxygen vacancies was 0.8 eV off."}}, "run_times": {"this_property": ["Our DFT code, r²SCAN single point, 2 runs (18 atoms): 14 s (32 k-points) and 19 s (147 k-points) on 4 vCPUs (AMD EPYC).", "Our DFT code, r²SCAN single point with band energies, 3 runs (18 atoms, 32 k-points): from 10 s (bands at 33 k-points) to 11 s (bands at 42 k-points) on 16 vCPUs (AMD EPYC), summing to 31 s.", "Our DFT code, HSE06 single point with band energies (18 atoms, 50 k-points, bands at 3 k-points): 3.4 min on 16 vCPUs (AMD EPYC).", "Our DFT code, r²SCAN single point with band energies (18 atoms, 50 k-points, bands at 4 k-points): 12 s on 4 vCPUs (AMD EPYC).", "Our DFT code, r²SCAN DFPT Γ-point phonons, permittivity and Born charges with their ground state (18 atoms, 81 k-points, further k-points of its own for the field's response): 85 s on 16 vCPUs (AMD EPYC).", "pydefect, finite-size charge corrections, 16 runs: 2 to 3 s each on 4 vCPUs (AMD EPYC), summing to 38 s.", "Its runs, timed or not, include those on the perfect crystal, and any on an element, but not those behind its hull of competing phases."]}}